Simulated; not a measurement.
{"material": "amorphous Lu₀.₈Sc₀.₂O₁.₅ on GaN", "family": "amorphous insulators on GaN and silicon carbide", "design": {"channel": "GaN", "host": "Lu", "guest": "Sc", "share": 0.2, "nitrogen": 0}, "what": "one cell of amorphous Lu₀.₈Sc₀.₂O₁.₅", "formula": "Lu32Sc8O60", "method": "Quenched from the melt with the learned potential PET-MAD, which also gave the vibrations, and relaxed with its cell in r²SCAN (our DFT code). The gap with vibrations is from one snapshot, so its difference from the gap at rest is noisy. A gap is at Γ. It passes over one filled level for every 20 anions, and up to as many empty ones that are spread over fewer than ten atoms. The optical permittivity is from r²SCAN in VASP.", "check_against_measurements": {"summary": "Barriers for holes were compared with 18 photoemission values from three groups, mostly of simple oxides on GaN. A change of insulator within one group's values was 0.63 eV off, against 1.03 eV for predicting no change, but among the metal oxides alone it was hardly better than predicting no change. Barriers for electrons failed the same check (1.6 eV off, no better than no change), and oxynitrides, the interface's own dipole and the other properties are unchecked.", "properties": {"barrier for holes": {"bar": "missed, with an error in a change of 0.63 eV, where 0.5 was allowed and predicting no change gives 1.03", "least_change_taken_as_resolved": "0.65 eV"}}, "failed": {"barrier for electrons": "an error in a change of 1.63 eV, against a bar of 0.50 and 1.60 for predicting no change"}}, "known_limit": "Against 12 measured cases on GaN and SiC, ten of this method's conduction edges were within about 0.8 eV, as often high as low. MgO's was about 3 eV too low, and that of an oxide of Al and Ti 1.5 eV too high. So a change in the barrier for electrons between insulators was no better than predicting none.", "caveats": ["By our own rule, a cell is partly crystallised if its cations' strongest Bragg peak is over half a perfect crystal's. Glassy ones have 0.15 to 0.4 of it, and some lie between.", "The hybrid's gaps of these glasses can miss those of real films by about 2 eV either way. Silica's is 9.9 eV against a measured 8.9 (Afanas'ev and Stesmans, 2000), and MgO's barriers on GaN are 2.3 eV for holes and 0.1 for electrons, against a measured 1.2 and 2.8 (Supardan and colleagues, 2019)."], "quench_ps": 14.4, "partly_crystallised": false, "density_g_cm3": 8.319, "optical_permittivity_zz": 3.704, "gap_ev": {"r2scan": 3.807, "hse06": 4.946, "dielectric_dependent_pbe0": 5.869, "dielectric_dependent_pbe0_with_vibrations": 5.692}, "cations": {"Lu": {"anions_around": 6.344, "median_bond_angstrom": 2.244}, "Sc": {"anions_around": 5.375, "median_bond_angstrom": 2.087}}, "largest_force_left_ev_angstrom": 0.065, "structure_from_learned_potential": {"lattice_angstrom": [[11.133, 0.0, 0.0], [0.0, 11.133, 0.0], [0.0, 0.0, 11.133]], "sites_fractional": [["O", 0.7993, 0.0353, 0.1407], ["Lu", 0.9575, 0.9266, 0.1691], ["O", 0.4591, 0.2095, 0.4937], ["O", 0.3918, 0.1537, 0.2033], ["Lu", 0.6813, 0.6542, 0.7814], ["Lu", 0.8678, 0.1787, 0.0331], ["O", 0.0815, 0.8763, 0.5523], ["Lu", 0.3388, 0.1898, 0.6592], ["O", 0.4575, 0.4794, 0.4411], ["O", 0.9751, 0.4061, 0.2601], ["Lu", 0.3756, 0.2947, 0.0429], ["O", 0.726, 0.1867, 0.6467], ["Sc", 0.0175, 0.773, 0.407], ["O", 0.7846, 0.8249, 0.7852], ["O", 0.9248, 0.6918, 0.541], ["Lu", 0.4149, 0.4589, 0.7733], ["Lu", 0.5996, 0.1692, 0.1997], ["Lu", 0.5162, 0.8238, 0.2699], ["O", 0.6191, 0.7681, 0.1009], ["Lu", 0.46, 0.8744, 0.7897], ["O", 0.0827, 0.7709, 0.8233], ["O", 0.4531, 0.4583, 0.9685], ["Sc", 0.0787, 0.3305, 0.3849], ["Lu", 0.5203, 0.6705, 0.5365], ["O", 0.4543, 0.6674, 0.8225], ["O", 0.2959, 0.033, 0.5311], ["O", 0.5507, 0.9811, 0.9159], ["O", 0.2716, 0.0733, 0.0084], ["O", 0.3548, 0.8261, 0.9632], ["Sc", 0.5212, 0.5347, 0.2831], ["Sc", 0.0685, 0.4413, 0.109], ["O", 0.15, 0.6015, 0.0847], ["Lu", 0.6357, 0.4032, 0.0389], ["O", 0.5798, 0.5257, 0.6626], ["O", 0.1878, 0.705, 0.3858], ["O", 0.8878, 0.0029, 0.6193], ["O", 0.6881, 0.5069, 0.2058], ["O", 0.5692, 0.984, 0.1691], ["O", 0.0496, 0.0739, 0.8612], ["Lu", 0.7093, 0.9262, 0.0131], ["Lu", 0.2546, 0.5281, 0.4864], ["Lu", 0.7908, 0.379, 0.3053], ["Lu", 0.1372, 0.3679, 0.7125], ["O", 0.0785, 0.451, 0.5336], ["O", 0.9555, 0.1995, 0.4356], ["O", 0.6724, 0.2356, 0.3703], ["Lu", 0.6188, 0.1772, 0.8313], ["O", 0.7521, 0.2809, 0.1422], ["Lu", 0.9507, 0.8148, 0.685], ["Lu", 0.7011, 0.9577, 0.673], ["O", 0.1245, 0.1846, 0.6459], ["O", 0.0805, 0.9466, 0.3213], ["O", 0.6674, 0.5839, 0.9603], ["O", 0.8642, 0.8095, 0.0331], ["O", 0.0396, 0.1049, 0.1094], ["O", 0.9961, 0.3232, 0.9672], ["O", 0.5992, 0.6775, 0.3639], ["Lu", 0.8997, 0.506, 0.5899], ["Lu", 0.7811, 0.6632, 0.1381], ["O", 0.5089, 0.0386, 0.686], ["O", 0.4887, 0.3664, 0.2005], ["O", 0.2287, 0.4246, 0.3344], ["Lu", 0.5955, 0.3482, 0.5596], ["O", 0.3047, 0.3788, 0.6125], ["O", 0.1119, 0.85, 0.0708], ["Sc", 0.4228, 0.9844, 0.0608], ["O", 0.9144, 0.7518, 0.2611], ["Lu", 0.2066, 0.0655, 0.2118], ["Sc", 0.4844, 0.0244, 0.5035], ["O", 0.2687, 0.2698, 0.847], ["Sc", 0.136, 0.2015, 0.9658], ["O", 0.9423, 0.3553, 0.7254], ["O", 0.3283, 0.6696, 0.6053], ["O", 0.8565, 0.5797, 0.7629], ["Lu", 0.2322, 0.7385, 0.1943], ["O", 0.7615, 0.4324, 0.4888], ["O", 0.197, 0.3123, 0.1017], ["Lu", 0.2622, 0.6934, 0.7897], ["O", 0.9134, 0.5439, 0.0327], ["Lu", 0.0153, 0.7009, 0.9867], ["O", 0.7419, 0.3261, 0.8964], ["O", 0.5495, 0.2143, 0.0097], ["O", 0.2196, 0.5171, 0.8005], ["O", 0.1926, 0.1864, 0.3621], ["O", 0.3361, 0.9039, 0.2064], ["Lu", 0.7853, 0.1266, 0.4756], ["Lu", 0.268, 0.8425, 0.5321], ["Lu", 0.4844, 0.6552, 0.0101], ["Lu", 0.0977, 0.068, 0.4938], ["O", 0.5885, 0.7946, 0.6659], ["Lu", 0.3644, 0.2906, 0.3436], ["O", 0.2801, 0.8861, 0.7347], ["O", 0.4124, 0.6578, 0.1956], ["O", 0.443, 0.8485, 0.4506], ["O", 0.6599, 0.9835, 0.4833], ["Sc", 0.8766, 0.4383, 0.8773], ["Lu", 0.1759, 0.9353, 0.9031], ["O", 0.7872, 0.0802, 0.8765], ["Lu", 0.924, 0.1554, 0.7369], ["O", 0.5024, 0.2932, 0.7308]]}, "structure_after_r2scan": {"lattice_angstrom": [[11.383, -0.169, -0.384], [-0.169, 11.132, -0.138], [-0.384, -0.138, 10.916]], "sites_fractional": [["O", 0.8263, 0.032, 0.175], ["Lu", 0.9745, 0.9198, 0.1658], ["O", 0.4576, 0.2246, 0.4895], ["O", 0.3943, 0.1469, 0.2354], ["Lu", 0.6926, 0.6533, 0.7779], ["Lu", 0.8848, 0.1943, 0.0951], ["O", 0.0792, 0.8816, 0.5488], ["Lu", 0.3375, 0.1991, 0.6489], ["O", 0.4165, 0.5024, 0.4177], ["O", 0.9571, 0.3555, 0.2434], ["Lu", 0.3716, 0.3079, 0.0157], ["O", 0.7234, 0.1778, 0.6458], ["Sc", 0.0222, 0.7638, 0.4062], ["O", 0.7919, 0.8215, 0.7599], ["O", 0.9398, 0.6851, 0.5446], ["Lu", 0.4235, 0.4691, 0.759], ["Lu", 0.5769, 0.1904, 0.2112], ["Lu", 0.5397, 0.8439, 0.2892], ["O", 0.6258, 0.7807, 0.116], ["Lu", 0.4615, 0.875, 0.7823], ["O", 0.0848, 0.7641, 0.8178], ["O", 0.4587, 0.4681, 0.9623], ["Sc", 0.0646, 0.3128, 0.3899], ["Lu", 0.4998, 0.665, 0.5333], ["O", 0.452, 0.6703, 0.815], ["O", 0.2985, 0.0365, 0.5204], ["O", 0.5577, 0.9818, 0.9174], ["O", 0.2759, 0.0701, 0.0138], ["O", 0.3599, 0.8277, 0.9572], ["Sc", 0.5137, 0.5432, 0.2765], ["Sc", 0.0899, 0.4338, 0.1372], ["O", 0.1425, 0.5979, 0.0852], ["Lu", 0.6352, 0.4106, 0.0304], ["O", 0.5796, 0.5228, 0.6541], ["O", 0.184, 0.6999, 0.3801], ["O", 0.876, 0.0045, 0.6164], ["O", 0.6836, 0.5163, 0.2075], ["O", 0.5804, 0.0028, 0.17], ["O", 0.0554, 0.0631, 0.8458], ["Lu", 0.7138, 0.9424, 0.0361], ["Lu", 0.2359, 0.5308, 0.4784], ["Lu", 0.7846, 0.39, 0.3106], ["Lu", 0.1407, 0.3616, 0.7152], ["O", 0.0695, 0.4443, 0.5329], ["O", 0.9515, 0.1744, 0.424], ["O", 0.6754, 0.2454, 0.3836], ["Lu", 0.6163, 0.1693, 0.8398], ["O", 0.7325, 0.2839, 0.1483], ["Lu", 0.9556, 0.8262, 0.6804], ["Lu", 0.6912, 0.942, 0.6465], ["O", 0.1439, 0.193, 0.6238], ["O", 0.1093, 0.9302, 0.3186], ["O", 0.6653, 0.5992, 0.9593], ["O", 0.8634, 0.8104, 0.0258], ["O", 0.0558, 0.0974, 0.1131], ["O", 0.997, 0.3096, 0.9823], ["O", 0.5938, 0.6811, 0.3764], ["Lu", 0.9104, 0.5065, 0.6071], ["Lu", 0.7806, 0.6669, 0.1319], ["O", 0.5185, 0.0331, 0.674], ["O", 0.4788, 0.3697, 0.2033], ["O", 0.1851, 0.4291, 0.3134], ["Lu", 0.6149, 0.331, 0.5729], ["O", 0.3021, 0.3854, 0.6057], ["O", 0.1184, 0.8423, 0.064], ["Sc", 0.4279, 0.9826, 0.0597], ["O", 0.9111, 0.7575, 0.263], ["Lu", 0.2242, 0.0551, 0.2176], ["Sc", 0.4709, 0.0371, 0.4888], ["O", 0.2623, 0.2631, 0.8464], ["Sc", 0.1325, 0.1906, 0.9729], ["O", 0.9498, 0.3454, 0.736], ["O", 0.3152, 0.6704, 0.6027], ["O", 0.8691, 0.5779, 0.7848], ["Lu", 0.241, 0.7383, 0.1925], ["O", 0.7689, 0.4358, 0.5022], ["O", 0.2136, 0.3108, 0.1043], ["Lu", 0.2601, 0.6918, 0.7889], ["O", 0.9054, 0.5394, 0.0456], ["Lu", 0.0065, 0.6915, 0.9764], ["O", 0.7303, 0.3403, 0.8856], ["O", 0.5347, 0.2195, 0.0069], ["O", 0.2329, 0.5135, 0.8015], ["O", 0.1875, 0.1898, 0.3586], ["O", 0.3567, 0.9017, 0.2059], ["Lu", 0.7846, 0.1135, 0.4634], ["Lu", 0.2646, 0.8448, 0.5272], ["Lu", 0.4909, 0.6675, 0.0077], ["Lu", 0.0986, 0.0645, 0.4867], ["O", 0.583, 0.7864, 0.6676], ["Lu", 0.3466, 0.3088, 0.3348], ["O", 0.2805, 0.8887, 0.7296], ["O", 0.4121, 0.6569, 0.1821], ["O", 0.4331, 0.8483, 0.4532], ["O", 0.6416, 0.975, 0.4492], ["Sc", 0.8819, 0.4272, 0.8906], ["Lu", 0.1808, 0.9305, 0.8979], ["O", 0.793, 0.0988, 0.9134], ["Lu", 0.902, 0.1493, 0.7621], ["O", 0.5034, 0.2927, 0.7373]]}, "run_times": ["r²SCAN and HSE06 on the channel's crystal in our DFT code (4 atoms): 11 s on 16 vCPUs (Intel Xeon).", "melt, quench and vibrations of the glass with PET-MAD, 6 runs (100 atoms): 2,195 to 3,966 s each on 4 vCPUs (AMD EPYC).", "r²SCAN relaxation of the glass in our DFT code, 6 runs (100 atoms): 201 to 616 s each on 16 vCPUs (AMD EPYC, Intel Xeon).", "levels of the glass in our DFT code, once with HSE06 and twice with dielectric-dependent PBE0, 6 runs (100 atoms): 675 to 823 s each on 16 vCPUs (Intel Xeon).", "melt and quench of the insulator on the channel with PET-MAD, 10 runs (277 atoms): 797 to 1,746 s each on 16 vCPUs (AMD EPYC, Intel Xeon).", "r²SCAN relaxation of the stack in our DFT code, 10 runs (367 atoms): 353 to 829 s each on 16 vCPUs (AMD EPYC, Intel Xeon)."]}